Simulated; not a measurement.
{"formula": "YCuAg", "space_group": "C2/m", "property": "plasma frequency and Fermi velocity", "method": {"name": "r²SCAN", "program": "The DFT code and BoltzTraP2 26.3.1", "known_error": "In our tests on 28 metals, its plasma frequencies missed the measured ones by 13% in the median and were mostly too high, most of all in the magnets Fe and FeSn, at 1.7 and 2.6 times the measured."}, "notes": ["BoltzTraP2 interpolated the bands from 485 irreducible k-points. The sums over the Fermi surface are at 300 K, without spin–orbit coupling. The plasma frequency is Drude's, unscreened. All electrons are taken to have one mean free path λ, which isn't calculated. Correlations that make electrons heavier are left out."], "structure": {"cell": {"a": 9.919, "b": 4.004, "c": 7.108, "beta": 123.43}, "sites": [["Y", "4i", 0.0579, 0, 0.3011], ["Cu", "4i", 0.3621, 0, 0.3339], ["Ag", "4i", 0.3225, 0, 0.9147]], "relaxed_in": "r²SCAN", "starting_structure": "a calculated one from the Alexandria database"}, "values": {"plasma_frequency_eV": 4.25, "rms_fermi_velocity_1e5_m_per_s": 5.5, "resistivity_times_mean_free_path_1e-16_ohm_m2": 15.7, "lowest_plasma_frequency_eV": 3.34, "highest_plasma_frequency_eV": 4.85, "resistivity_times_mean_free_path_along_best_axis_1e-16_ohm_m2": 11.8, "resistivity_times_mean_free_path_along_worst_axis_1e-16_ohm_m2": 24.9}, "ground_state": {"method": "r²SCAN", "program": "dft", "energy_above_hull_meV_per_atom": 6, "magnetic_order": "none"}, "notes_on_the_results": {"notes": ["The plasma frequency is 4.85 eV along b, 4.44 at 6° from the normal to the ab plane and 3.34 at 6° from a, with a root mean square of 4.25. On their own k-mesh, these sums have 0.45 states per eV and atom at the Fermi level.", "The resistivity times λ is 11.8 × 10⁻¹⁶ Ω m² along b, 15.2 at 3° from the normal to the ab plane and 24.9 at 3° from a, with a harmonic mean of 15.7."]}, "run_times": {"this_property": ["r²SCAN single point with band energies (6 atoms, 400 k-points, bands at 186 k-points): 21 s on 4 vCPUs (AMD EPYC).", "r²SCAN single point with band energies, 2 runs (6 atoms, 400 k-points): 8 s (bands at 485 k-points) and 11 s (bands at 320 k-points) on 16 vCPUs (AMD EPYC).", "BoltzTraP2, band interpolation and Boltzmann transport, 2 runs (6 atoms, 4 bands): 6 s (186 irreducible k-points) and 6 s (485 irreducible k-points) on 4 vCPUs (AMD EPYC).", "Together these used 7.3 vCPU-minutes."]}}